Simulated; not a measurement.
{"formula": "ZrRhP", "space_group": "Pnma", "property": "surface energy and work function", "of": {"face": "(2 1 0)", "termination": "P, with Zr at 0.18 Å beneath it as cut"}, "method": {"name": "r²SCAN on a slab", "program": "dft", "known_error": "In our r²SCAN tests, work functions were 0.2 eV too low on average and up to 0.7 (37 faces of 16 crystals), and five elements' mean surface energies within 21% of measurement; compounds' are untested."}, "notes": ["The surface stress is rough: in our test on one face of a metal, it went from 0.8 to 1.9 N/m with the mesh and the thickness.", "The slab is bare and stoichiometric. A learned potential (PET-OMat) chose its cut and starting positions, from which r²SCAN relaxed it. A reconstruction may have been missed, and no other thickness was tried."], "caution": "The crystal's structure or ground state is in some doubt; see the notes after the results.", "structure": {"cell": {"a": 6.517, "b": 3.799, "c": 7.407}, "sites": [["Zr", "4c", 0.0267, 0.25, 0.1807], ["Rh", "4c", 0.1436, 0.25, 0.5626], ["P", "4c", 0.2605, 0.25, 0.878]], "relaxed_in": "r²SCAN", "starting_structure": "a calculated one from the Materials Project", "slab": {"atoms": 60, "thickness_A": 12.4, "surface_cell": {"a": 7.41, "b": 10.01, "gamma": 90.0}}}, "values": {"surface_energy_J_per_m2": 1.69, "work_function_eV": 3.98, "tensile_surface_stress_averaged_over_directions_N_per_m": 1.9, "outer_atoms_move_out_from_slab_middle_A": {"P": -0.01}}, "ground_state": {"method": "r²SCAN", "program": "dft", "energy_above_hull_meV_per_atom": 0, "magnetic_order": "none"}, "notes_on_the_results": {"notes": ["The cut breaks 16.2 Zr–Rh (2.91 to 3.08 Å), 10.8 Rh–P (2.42 to 2.54 Å), 10.8 Zr–P (2.70 to 2.77 Å), 8.1 Zr–Zr (3.30 to 3.42 Å) and 2.7 Rh–Rh (2.82 Å) bonds per nm², for the two new faces together.", "The remaining notes are on the crystal's structure and ground state.", "The ground state's bands, in r²SCAN, touch or overlap only slightly, and that functional can close a real gap."]}, "run_times": {"this_property": ["The learned potential PET-OMat, first guess at the structure, which DFT may not use (12 atoms): 11 s on 4 vCPUs (AMD EPYC).", "The learned potential PET-OMat, screening and relaxations of candidate slabs, 3 runs (at most 112 atoms): from 39 s (1 face) to 2.5 min (13 faces) on 16 vCPUs, summing to 3.9 min.", "r²SCAN relaxation in a fixed cell (60 atoms, 20 k-points, cell with vacuum, 5 steps): 5 s on one H100 GPU.", "r²SCAN relaxation in a fixed cell, 2 runs (24 atoms, cell with vacuum): 32 s (50 k-points, 7 steps) and 48 s (60 k-points, 6 steps) on 16 vCPUs (AMD EPYC).", "r²SCAN single point, 5 runs: from 9 s (12 atoms, 1,215 k-points) to 62 s (60 atoms, 48 k-points, cell with vacuum) on 16 vCPUs (AMD EPYC), summing to 2.6 min.", "r²SCAN single point (12 atoms, 1,296 k-points): 86 s on 4 vCPUs (Intel Xeon Platinum 8488C).", "Together these used 2.2 vCPU-hours and 5 s of an H100.", "These runs were for 3 cuts of its faces together."]}}